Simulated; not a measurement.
{"formula": "TlBiTe2", "space_group": "R-3m", "property": "relaxed structure and ground state", "method": {"name": "optB86b-vdW", "program": "VASP 6.6.1", "in_general": "The crystal is relaxed with density functional theory in VASP, a plane-wave PAW code, using optB86b-vdW, a nonlocal van der Waals functional, with spin. DFT starts from a learned potential's guess (PET-MAD or PET-OMat) where that lies near the starting structure, and from the starting structure too where the guess goes far. A few collinear magnetic orders are tried wherever a moment survives, and the relaxation keeps the starting symmetry unless such an order lowers it. All this is at 0 K, for perfectly ordered crystals, without zero-point energy, spin–orbit coupling or a Hubbard U. VASP gives the energies, forces and stresses, and our own optimiser moves the atoms and the cell, with the stress corrected for the finite cutoff.", "caveats": ["Spin–orbit coupling, which is left out, may narrow or close this gap. In our tests on 266 insulators with bismuth, pooled over methods from PBE and r²SCAN to hybrids and G₀W₀, it took 0.45 eV off the gap in the median, and up to 1.7."]}, "values": {"volume_Å3_per_atom": 34.94, "density_g_per_cm3": 7.94, "formation_energy_eV_per_atom": -0.288, "band_gap_eV": 0.33, "least_direct_gap_eV": 0.36, "magnetic_order": "none"}, "structure": {"cell": {"a": 4.54, "c": 23.489}, "sites": [["Tl", "3a", 0, 0, 0], ["Bi", "3b", 0, 0, 0.5], ["Te", "6c", 0, 0, 0.2423]], "relaxed_in": "optB86b-vdW", "starting_structure": "a calculated one from the Materials Project", "before_relaxation": {"space_group": "R-3m", "cell": {"a": 4.553, "c": 23.891}, "sites": [["Tl", "3a", 0, 0, 0], ["Bi", "3b", 0, 0, 0.5], ["Te", "6c", 0, 0, 0.2407]]}}, "measured": ["Measured at an unlisted temperature: a = 4.527 Å and c = 23.118 Å (Hockings and White, Acta Crystallographica 14, 328, 1961; COD 2310403). The relaxed volume is 2.2% larger. Only the cell is compared, since that entry's coordinates are uncertain."], "notes_on_the_results": {"notes": ["Relaxed TlBiTe₂: space group R-3m, 4 atoms in the primitive cell, 34.94 Å³ per atom, 7.94 g/cm³", "Neighbours: Tl has 6 Te at 3.38 Å [TlTe₆ octahedron, angles 84 to 96°]. Bi has 6 Te at 3.17 Å [BiTe₆ octahedron]. Te has 3 Bi at 3.17 Å and 3 Tl at 3.38 Å.", "Formation energy: −0.288 eV per atom, from hcp Tl (space group P6_3/mmc), rhombohedral Bi (space group R-3m) and trigonal Te (space group P3_121).", "Magnetism: no moments survive from a start with parallel spins.", "Band gap (optB86b-vdW): 0.33 eV, indirect, from a point near k = (0.13, 0, 1.13) to Γ. The least direct gap is 0.36 eV, at Γ. Spin–orbit coupling, which is left out, may narrow or close this gap. In our tests on 266 insulators with bismuth, pooled over methods from PBE and r²SCAN to hybrids and G₀W₀, it took 0.45 eV off the gap in the median, and up to 1.7. Here k is in the reciprocal axes of the conventional cell."]}, "run_times": {"this_calculation": ["VASP, optB86b-vdW single point (4 atoms, 32 k-points, spin-polarised, light settings): 26 s on 16 vCPUs (Intel Xeon).", "The learned potential PET-OMat, finite-difference Hessian to precondition DFT's relaxation, 2 runs (4 atoms): 11 to 12 s each on 4 vCPUs (Intel Xeon).", "VASP, optB86b-vdW relaxation, 2 runs (4 atoms): 78 s (64 k-points, 4 steps) and 84 s (196 k-points, 3 steps) on 16 vCPUs (Intel Xeon).", "VASP, optB86b-vdW single point with band energies (4 atoms, 196 k-points, bands at 153 k-points): 84 s on 16 vCPUs (AMD EPYC).", "Together these used 74 vCPU-minutes."]}}